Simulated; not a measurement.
{"material": "amorphous SiO₂/largely crystalline HfO₂ with an oxide layer of 50% Ce and 50% Po", "family": "dipole layers between amorphous silica and largely crystalline hafnia", "design": {"dopant": "Ce", "codopant": "Po", "share": 50}, "added_cations_1e14_per_cm2": {"Ce": 3.63, "Po": 3.63}, "method": "Learned potentials made this structure. NEP89 quenched the two films, and PET-MAD relaxed them, and then, with every mass set to 25 u, melted the middle of the stack at 5000 K, held it at 3200 K for 4.5 ps, cooled it to 1400 K in 9 ps and then to 100 K, and relaxed it. r²SCAN at 500 eV (PAW, Γ point, dipole correction) then relaxed it for up to 12 steps, towards 0.12 eV/Å. Atoms tagged 0 stayed where the potentials put them, and those tagged 2 moved as one body. The undoped stacks' and crystalline oxides' values were calculated beforehand in the DFT code, with the same PAW files. A threshold shift is the vacuum step of a blank, which is the same stack with a layer of HfO₂, less this stack's.", "check_against_measurements": "This method missed its check: for six elements, differences between mean shifts were 0.32 V off, where 0.25 was allowed and predicting no change gives 0.44. That supports a large change's direction, and not its size. The other quantities are unchecked. No measured shift was compared for Ce. No measured shift was compared for Po.", "limits": "There is no silicon channel, gate metal or fixed charge, and the layer was put at the interface by hand. The potentials have no explicit long-range electrostatics. PET-MAD's energies favour large dipoles more than r²SCAN's do, so it probably exaggerates differences between layers. The slab's free faces can set its gap. The melt's height is fixed by an assumed volume for each oxide, which the added thickness mostly repeats.", "note": "This is one small glass. Its step scatters from glass to glass by 0.6 to 1.2 V, depending on the layer, so only the mean of many is a prediction. A state's shares are as the DFT code divides it among the atoms, and another division would give other shares.", "zero_of_the_shifts": "The blank only adds HfO₂ to HfO₂, which should shift nothing, yet its vacuum step lies 0.26 ± 0.05 V from that of the stack with no layer, for an unknown cause. So the zero of these shifts is unsure by about that much, and those from the blank were mostly more negative than the measured ones.", "threshold_shift_of_all_cells_V": {"mean": -0.741, "standard_error": 0.06, "cells": 122, "mean_from_the_stack_with_no_layer": -0.474}, "r2SCAN": {"vacuum_step_hafnia_less_silica_eV": -0.863, "slab_gap_eV": 1.275, "highest_filled_state_shares": {"O": 0.8, "Si": 0.0, "Hf": 0.04, "Po": 0.12, "Ce": 0.04}, "lowest_empty_state_shares": {"O": 0.04, "Si": 0.0, "Hf": 0.0, "Po": 0.0, "Ce": 0.95}, "threshold_shift_V": -0.696, "largest_force_left_eV_per_angstrom": 0.112, "dopants": {"Ce": {"effective_coordination_number": 4.74, "oxygen_bond_angstrom": 2.234, "share_of_its_oxygens_on_Si": 0.29, "share_of_its_oxygens_on_Hf": 0.47}, "Po": {"effective_coordination_number": 4.31, "oxygen_bond_angstrom": 2.136, "share_of_its_oxygens_on_Si": 0.19, "share_of_its_oxygens_on_Hf": 0.5}}, "Si_O_Si_bridges": 45, "oxygens_on_one_Si": 7, "O_O_bonds": 0}, "structure_from_the_learned_potentials": {"cell_angstrom": [10.5, 10.5, 30.0], "elements": "O O Si O O O O Si Si O O Si O O O Si O O Si Si Si O O Si O O O Si O O Si Si O O O O O Si Si O O O Si Si O O Si O O Si O O O O O O O O O Si O Si Si O O O O Si Si O O Si O Hf O Hf O Hf Hf O O Hf Hf O O O O Hf O O O O O O O Hf O Hf O Hf O Hf O O Hf O O Hf O O O Hf O Hf O O O O O Hf O O O Hf O O O O Hf Hf O Hf Hf Hf O O O Hf O O O O O Hf Po O Ce O Po O Ce Po Ce O Ce O O O O O O O O O Po O O O", "tags": "011101000101001110010010000011001100010010101110111010100001101011110111112211121121222211222112111112122111222222221111121112121221121222211222111111111111111111111111", "positions_angstrom": [[2.293, 9.936, 7.388], [7.892, 0.57, 10.136], [5.282, 7.253, 12.449], [2.849, 5.139, 11.18], [10.026, 10.475, 7.594], [9.148, 6.145, 12.299], [7.614, 9.796, 6.285], [3.198, 8.731, 6.794], [0.568, 2.601, 8.861], [3.989, 0.999, 12.716], [9.346, 1.275, 5.497], [4.461, 10.049, 13.428], [1.461, 1.271, 8.869], [9.196, 4.045, 5.628], [5.744, 2.886, 12.073], [6.742, 6.13, 9.937], [6.62, 7.186, 13.376], [6.15, 9.936, 8.44], [1.002, 10.329, 8.288], [7.101, 3.766, 11.885], [3.392, 6.002, 7.67], [3.493, 7.612, 7.947], [7.254, 4.761, 13.119], [0.441, 7.893, 5.994], [5.853, 1.203, 6.479], [0.282, 7.858, 7.635], [1.754, 5.787, 7.737], [6.083, 5.442, 6.936], [8.119, 6.99, 10.039], [5.322, 0.535, 10.768], [0.398, 6.431, 8.446], [9.341, 2.633, 6.417], [7.007, 4.607, 10.474], [6.214, 10.335, 17.118], [2.081, 8.043, 5.722], [0.166, 2.857, 7.319], [4.703, 9.292, 6.312], [3.017, 4.098, 9.953], [6.062, 10.117, 6.824], [10.09, 9.16, 5.412], [1.465, 6.588, 13.059], [6.029, 2.026, 8.939], [2.696, 5.59, 12.753], [9.2, 10.286, 6.188], [0.829, 9.462, 9.64], [1.51, 3.755, 9.465], [0.338, 9.686, 11.153], [9.614, 5.577, 7.85], [4.592, 7.499, 18.85], [4.67, 1.852, 11.478], [9.717, 2.496, 9.719], [6.267, 6.156, 8.379], [4.123, 6.314, 13.07], [4.55, 5.86, 6.469], [10.086, 0.623, 11.494], [10.116, 6.56, 5.482], [7.469, 5.895, 6.162], [5.995, 3.833, 6.94], [8.076, 2.392, 7.397], [6.381, 0.572, 9.57], [4.753, 8.801, 12.454], [9.087, 5.544, 6.273], [8.966, 1.59, 10.808], [3.85, 4.76, 8.64], [9.772, 8.518, 11.457], [1.594, 9.674, 12.154], [5.637, 6.828, 10.914], [9.447, 7.016, 10.971], [6.465, 2.39, 7.422], [8.29, 2.63, 11.837], [0.212, 6.517, 10.038], [8.008, 6.244, 13.533], [6.337, 4.675, 20.894], [8.182, 0.578, 20.442], [4.67, 0.548, 22.578], [8.162, 1.809, 24.157], [3.247, 8.963, 17.035], [2.875, 3.364, 19.274], [6.315, 3.318, 19.244], [6.408, 2.96, 24.586], [6.626, 7.18, 20.2], [6.251, 8.838, 18.842], [9.908, 4.395, 23.055], [7.919, 1.808, 18.729], [4.67, 5.797, 22.572], [9.915, 0.519, 24.531], [1.159, 0.553, 22.574], [4.664, 7.057, 24.154], [1.417, 7.305, 18.73], [3.03, 3.968, 16.993], [9.918, 8.21, 24.584], [8.166, 8.525, 22.771], [4.667, 8.524, 22.766], [6.347, 9.889, 20.829], [1.346, 10.004, 18.915], [4.663, 1.809, 24.157], [8.078, 4.438, 19.03], [4.767, 6.146, 20.455], [9.748, 8.264, 16.497], [8.089, 2.11, 16.815], [8.129, 9.625, 18.962], [1.16, 1.81, 24.156], [9.942, 4.637, 20.887], [1.159, 3.277, 22.764], [1.162, 7.06, 24.151], [2.929, 9.906, 20.959], [4.651, 4.813, 18.89], [10.054, 3.419, 19.12], [6.419, 0.519, 24.529], [4.662, 3.271, 22.762], [2.912, 5.768, 24.516], [9.915, 9.647, 23.058], [8.158, 5.803, 22.574], [2.911, 4.39, 23.052], [8.16, 3.276, 22.766], [1.154, 5.8, 22.571], [9.668, 3.227, 17.054], [2.436, 1.784, 15.466], [6.863, 7.833, 17.075], [1.216, 6.069, 20.465], [2.954, 7.184, 20.725], [2.912, 8.207, 24.582], [9.918, 9.996, 20.95], [4.639, 0.851, 20.515], [1.237, 2.206, 18.86], [6.413, 5.768, 24.53], [4.522, 10.053, 18.958], [6.412, 8.209, 24.588], [2.884, 8.709, 19.263], [6.418, 9.643, 23.06], [8.17, 0.552, 22.575], [1.1, 0.773, 20.43], [8.28, 5.974, 20.408], [6.411, 4.394, 23.056], [5.583, 10.193, 14.569], [9.91, 2.961, 24.584], [2.912, 0.518, 24.524], [8.164, 7.057, 24.158], [2.911, 2.959, 24.582], [2.888, 1.935, 20.74], [9.819, 1.933, 20.47], [1.165, 8.527, 22.76], [9.909, 5.769, 24.526], [2.916, 9.643, 23.057], [1.545, 0.604, 13.731], [6.657, 3.452, 17.035], [4.171, 0.158, 16.618], [8.483, 5.713, 15.05], [3.595, 6.081, 17.062], [4.578, 2.198, 18.828], [7.392, 5.672, 16.868], [9.996, 8.367, 18.617], [0.346, 7.629, 14.666], [1.183, 4.68, 18.985], [7.619, 9.262, 15.516], [0.425, 9.82, 14.713], [2.949, 4.638, 20.896], [8.808, 7.894, 14.061], [9.972, 7.178, 20.603], [5.279, 5.802, 16.067], [3.097, 9.882, 14.354], [6.402, 1.933, 20.705], [1.866, 5.984, 15.716], [2.559, 4.18, 13.644], [1.643, 3.787, 15.48], [8.392, 0.67, 15.494], [3.668, 2.71, 10.535], [8.825, 6.638, 18.45]]}, "structure_after_r2SCAN": {"cell_angstrom": [10.5, 10.5, 30.0], "elements": "O O Si O O O O Si Si O O Si O O O Si O O Si Si Si O O Si O O O Si O O Si Si O O O O O Si Si O O O Si Si O O Si O O Si O O O O O O O O O Si O Si Si O O O O Si Si O O Si O Hf O Hf O Hf Hf O O Hf Hf O O O O Hf O O O O O O O Hf O Hf O Hf O Hf O O Hf O O Hf O O O Hf O Hf O O O O O Hf O O O Hf O O O O Hf Hf O Hf Hf Hf O O O Hf O O O O O Hf Po O Ce O Po O Ce Po Ce O Ce O O O O O O O O O Po O O O", "tags": "011101000101001110010010000011001100010010101110111010100001101011110111112211121121222211222112111112122111222222221111121112121221121222211222111111111111111111111111", "positions_angstrom": [[2.293, 9.936, 7.388], [7.914, 0.564, 10.108], [5.299, 7.238, 12.424], [2.9, 5.112, 11.173], [10.026, 10.475, 7.594], [9.16, 6.106, 12.235], [7.614, 9.796, 6.285], [3.198, 8.731, 6.794], [0.568, 2.601, 8.861], [3.98, 0.981, 12.675], [9.346, 1.275, 5.497], [4.484, 10.033, 13.359], [1.461, 1.271, 8.869], [9.196, 4.045, 5.628], [5.72, 2.9, 12.053], [6.749, 6.107, 9.924], [6.652, 7.206, 13.335], [6.15, 9.936, 8.44], [1.002, 10.329, 8.288], [7.083, 3.765, 11.849], [3.392, 6.002, 7.67], [3.493, 7.612, 7.947], [7.237, 4.788, 13.057], [0.441, 7.893, 5.994], [5.853, 1.203, 6.479], [0.282, 7.858, 7.635], [1.754, 5.787, 7.737], [6.083, 5.442, 6.936], [8.111, 6.984, 10.015], [5.354, 0.535, 10.77], [0.398, 6.431, 8.446], [9.341, 2.633, 6.417], [7.016, 4.573, 10.421], [6.303, 10.308, 16.99], [2.081, 8.043, 5.722], [0.166, 2.857, 7.319], [4.703, 9.292, 6.312], [3.024, 4.081, 9.941], [6.062, 10.117, 6.824], [10.09, 9.16, 5.412], [1.475, 6.506, 13.034], [6.029, 2.026, 8.939], [2.742, 5.55, 12.744], [9.2, 10.286, 6.188], [0.838, 9.471, 9.643], [1.51, 3.755, 9.467], [0.323, 9.676, 11.152], [9.614, 5.577, 7.85], [4.683, 7.458, 18.693], [4.668, 1.848, 11.455], [9.724, 2.503, 9.727], [6.267, 6.156, 8.379], [4.141, 6.323, 13.076], [4.55, 5.86, 6.469], [10.089, 0.623, 11.497], [10.116, 6.56, 5.482], [7.469, 5.895, 6.162], [5.995, 3.833, 6.94], [8.076, 2.392, 7.397], [6.398, 0.573, 9.563], [4.772, 8.786, 12.387], [9.087, 5.544, 6.273], [8.969, 1.585, 10.803], [3.85, 4.76, 8.64], [9.72, 8.53, 11.405], [1.555, 9.603, 12.176], [5.635, 6.781, 10.899], [9.443, 7.014, 10.938], [6.465, 2.39, 7.422], [8.26, 2.617, 11.82], [0.225, 6.522, 10.033], [8.046, 6.253, 13.475], [6.45, 4.654, 20.741], [8.3, 0.562, 20.288], [4.79, 0.54, 22.422], [8.282, 1.802, 24.001], [3.377, 8.852, 16.891], [2.997, 3.353, 19.105], [6.432, 3.287, 19.108], [6.528, 2.953, 24.43], [6.732, 7.146, 20.027], [6.343, 8.821, 18.725], [10.028, 4.387, 22.899], [8.018, 1.77, 18.565], [4.789, 5.789, 22.417], [10.035, 0.511, 24.375], [1.278, 0.545, 22.418], [4.784, 7.049, 23.998], [1.518, 7.295, 18.595], [3.182, 3.93, 16.86], [10.037, 8.202, 24.428], [8.285, 8.518, 22.615], [4.786, 8.516, 22.61], [6.455, 9.869, 20.658], [1.46, 9.993, 18.746], [4.782, 1.802, 24.001], [8.191, 4.403, 18.889], [4.865, 6.113, 20.322], [9.774, 8.256, 16.397], [8.186, 2.113, 16.663], [8.245, 9.586, 18.813], [1.279, 1.802, 24.0], [10.068, 4.624, 20.717], [1.278, 3.269, 22.608], [1.281, 7.052, 23.995], [3.034, 9.908, 20.802], [4.785, 4.806, 18.729], [10.176, 3.405, 18.964], [6.538, 0.511, 24.373], [4.781, 3.263, 22.606], [3.031, 5.76, 24.36], [10.034, 9.639, 22.902], [8.277, 5.795, 22.418], [3.03, 4.382, 22.896], [8.279, 3.268, 22.61], [1.273, 5.793, 22.415], [9.782, 3.202, 16.906], [2.481, 1.734, 15.403], [6.963, 7.827, 16.961], [1.324, 6.059, 20.313], [3.066, 7.184, 20.606], [3.032, 8.2, 24.426], [10.04, 9.972, 20.765], [4.743, 0.836, 20.369], [1.358, 2.194, 18.696], [6.532, 5.76, 24.374], [4.612, 10.024, 18.812], [6.532, 8.201, 24.432], [2.973, 8.679, 19.136], [6.537, 9.635, 22.904], [8.29, 0.544, 22.42], [1.223, 0.763, 20.268], [8.393, 5.944, 20.269], [6.53, 4.386, 22.901], [5.629, 10.202, 14.472], [10.029, 2.953, 24.428], [3.032, 0.51, 24.368], [8.283, 7.049, 24.002], [3.031, 2.951, 24.426], [3.005, 1.938, 20.581], [9.927, 1.915, 20.3], [1.284, 8.519, 22.604], [10.028, 5.761, 24.37], [3.035, 9.635, 22.901], [1.584, 0.553, 13.728], [6.755, 3.451, 16.888], [4.243, 0.12, 16.508], [8.533, 5.679, 14.969], [3.689, 6.096, 16.972], [4.699, 2.172, 18.679], [7.442, 5.678, 16.788], [10.075, 8.367, 18.536], [0.439, 7.602, 14.662], [1.3, 4.674, 18.808], [7.691, 9.235, 15.377], [0.49, 9.834, 14.772], [3.081, 4.643, 20.719], [8.86, 7.854, 13.977], [10.076, 7.172, 20.476], [5.349, 5.868, 15.95], [3.14, 9.829, 14.299], [6.519, 1.91, 20.56], [1.886, 5.972, 15.687], [2.656, 4.144, 13.638], [1.735, 3.755, 15.445], [8.444, 0.664, 15.354], [3.66, 2.677, 10.496], [8.919, 6.629, 18.333]]}, "run_times": ["melt and quench of 2 cells with the learned potential PET-MAD, 64 runs (168 atoms): 2,161 to 6,933 s each on 4 vCPUs (AMD EPYC, Intel Xeon).", "r²SCAN relaxation, 127 runs (168 atoms): 713 to 6,654 s each on 16 vCPUs (AMD EPYC, Intel Xeon).", "HSE06 single point, 4 runs (168 atoms): 959 to 1,657 s each on 16 vCPUs (AMD EPYC, Intel Xeon).", "r²SCAN relaxation, with no result as it passed its time limit: 21,604 s on 16 vCPUs (Intel Xeon)."]}